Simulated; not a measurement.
{"subject": "Diffusion of one Cu adatom at a close-packed step of Fe(110)", "series": ["Adatoms at a close-packed step of Fe(110), in which the adatom changes", "Cu adatoms at a close-packed step of metals' bcc (110) faces, in which the substrate's metal changes"], "substrate": "The cell has Fe₈₀ and one adatom, in 9.91 × 10.70 Å at 90°, and is 24.0 Å high. It was cut from the bcc crystal (a = 2.861 Å in RPBE), with close-packed rows along x, and its lowest 40 atoms are held. The slab is the vicinal (5 4 1) face, whose straight steps have no kinks and lie only four or five rows apart. In RPBE the slab's moments of over 0.3 μB are all parallel. The clean slab was relaxed in each semilocal method, also from one random shake, which found nothing lower by over 0.02 eV. No other reconstruction was tried, whatever the real face does.", "method": {"RPBE": "Plane-wave PAW in the DFT code, with a cutoff of 420 eV (the middle of a smooth one), 3 × 3 k-points centred on Γ, Gaussian smearing of 0.15 eV extrapolated to zero, and a dipole correction. Spin is collinear, with a free moment. Each site and saddle is converged to 0.03 eV/Å on DFT's own forces, and each saddle's DFT curvature along its path is negative or nearly zero, unless a doubt says otherwise. Forces had an SCF tolerance of 1e-6 eV an atom, which is looser than the default. Each energy had the default, and the program's search for lower electronic states. In a magnetic slab that search keeps the order of the slab's moments.", "r²SCAN+rVV10": "Converged in the same way at its own lattice constant (-0.2%), with a cutoff of 510 eV. Its points began at RPBE's, and it had no search of its own for other sites or paths.", "search": "The learned potential PET-OMat-S v1.0.0, corrected to this case's 28 RPBE points, proposed the structures. From 20 unlike places it found 4 sites and traced 5 paths between sites, and 2 exchanges with one surface atom, of which DFT followed the lowest if it came within about 0.6 eV of the hops. Every energy here is DFT's, but which sites a saddle joins, and the stability of each point in other directions, rest on that corrected potential.", "left_out": "The energies have no zero-point or thermal part, and no spin–orbit coupling. The cell is neutral, and the surface has no defects but those named."}, "known_errors": ["Against 5 measured barriers along steps, r²SCAN+rVV10's median error is 35% (0.27 eV), and against 10 measured Ehrlich–Schwoebel barriers it is 0.15 eV (120% of their mean size), with 0.68 eV the worst. PBEsol's are 39% and 136%, and RPBE's 30% and 98%. Always guessing the median measured value would err by 18% and 0.05 eV (44%), so both miss our marks. It was noticed afterwards that one measured descent probably counts from a trap at the step's brink. Counted so, r²SCAN+rVV10's median error falls to 0.10 eV (85%), which still misses. Real steps have kinks, at which descent can be easier. On flat faces, mostly of metals, r²SCAN+rVV10's barriers have a median error of 26% against 87 measurements, which misses our mark of 20%.", "Against 26 measured adsorption energies of metal atoms, nearly all on metals, r²SCAN+rVV10's median error is 26% (0.53 eV; always guessing the measured median gives 15%), and it binds too strongly in 21. That misses our mark of 10%.", "A harder search from other starts, begun on another potential, was made for 7 random cases of this sort (1 slower one had not ended, and may do worse). It changed none of 27 barriers by over 0.03 eV, and 1 more had a value in only one of the searches. Rearranged structures are only met by chance, and it met one over 0.1 eV below the usual search's lowest in none of those cases.", "In 4 random cases at steps, one more layer with a finer k-mesh and more vacuum changed barriers by a mean of 0.02 eV (4% of their mean size) and at most 0.05 eV, and adsorption energies by a mean of 0.01 eV (1% or less of their mean size) and at most 0.01 eV. It changed one case's Ehrlich–Schwoebel barriers by more, from +0.09 to -0.06 eV by a hop, and from -0.07 to -0.16 by exchange. Wider terraces weren't tried. "], "meanings": "An adsorption energy is from the clean slab and the free atom, and is negative where the atom binds. The terrace's hop runs along the step, between the first and second rows behind the edge's own. A barrier for descending counts from the lowest site at the brink, or from the terrace's if the brink has none. An Ehrlich–Schwoebel barrier is the descent's saddle less that of the terrace's hop. In an exchange the adatom takes the place of an atom of the edge, and pushes it out to the step's foot. Exchange on the terrace and along the foot isn't covered, though on some (100) faces it is the terrace's easier move.", "energies_eV": {"barrier for hopping on the terrace": {"RPBE": 0.202, "r²SCAN+rVV10": 0.247}, "barrier for hopping along the step's foot": {"RPBE": 0.209, "r²SCAN+rVV10": 0.254}, "barrier for descending by a hop": {"RPBE": 0.631, "r²SCAN+rVV10": 0.883}, "Ehrlich–Schwoebel barrier, by a hop": {"RPBE": 0.557, "r²SCAN+rVV10": 0.806}, "barrier for descending by exchange": {"RPBE": 0.385, "r²SCAN+rVV10": 0.399}, "Ehrlich–Schwoebel barrier, by exchange": {"RPBE": 0.311, "r²SCAN+rVV10": 0.322}, "energy at the step's foot, from the terrace": {"RPBE": -0.297, "r²SCAN+rVV10": -0.346}, "adsorption energy at the step's foot": {"RPBE": -3.185, "r²SCAN+rVV10": -4.097}}, "rates_per_second": {"about": "At 25, 100, 250 and 400 °C, for crossing one copy of that saddle from the site that its barrier counts from, by transition-state theory with no tunnelling or recrossing. Every method takes RPBE's prefactors, which treat the adatom alone, on a held slab, as a quantum harmonic oscillator. The prefactors haven't been checked against measurements, and an error of 0.1 eV in a barrier changes a rate 49-fold at 25 °C and 5.6-fold at 400 °C.", "hopping on the terrace": {"prefactor": "1.7e12, 1.6e12, 1.6e12, 1.6e12 (from vibrations of 1.6, 3.1 and 5.1 THz at the site, and 2.9 and 5.3 THz across the saddle)", "RPBE": "6.4e8, 3.1e9, 1.9e10, 5.1e10", "r²SCAN+rVV10": "1.1e8, 7.6e8, 6.9e9, 2.3e10"}, "hopping along the step's foot": {"prefactor": "2.0e12, 2.0e12, 1.9e12, 1.9e12 (from vibrations of 2.1, 3.7 and 4.8 THz at the site, and 3.9 and 4.8 THz across the saddle)", "RPBE": "5.7e8, 2.9e9, 1.9e10, 5.3e10", "r²SCAN+rVV10": "9.9e7, 7.2e8, 7.0e9, 2.4e10"}, "descending by a hop": {"prefactor": "1.9e12, 1.9e12, 1.9e12, 1.8e12 (from vibrations of 1.6, 3.0 and 5.1 THz at the site, and 2.6 and 5.0 THz across the saddle)", "RPBE": "4.0e1, 5.6e3, 1.5e6, 3.5e7", "r²SCAN+rVV10": "2.2e-3, 2.2e0, 5.8e3, 4.5e5"}, "descending by exchange": {"prefactor": "1.7e12, 1.6e12, 1.6e12, 1.6e12 (assumed to be that for hopping on the terrace, so these rates may be tenfold off or more)", "RPBE": "5.1e5, 1.0e7, 3.2e8, 2.2e9", "r²SCAN+rVV10": "3.0e5, 6.7e6, 2.4e8, 1.7e9"}}, "sites_and_saddles_in_RPBE": {"terrace site": {"nearest_neighbours_A": "1 Fe at 2.42, 1 Fe at 2.43, 1 Fe at 2.66, 1 Fe at 2.70", "distance_beyond_the_edge's_row_A": -3.52, "height_over_the_edge's_row_A": 1.91, "most_displaced_atom_of_the_slab": "Fe, by 0.10 Å", "adatom's_Bader_charge_e": -0.14, "adatom's_Hirshfeld_moment_muB_along_the_top_layer's": 0.18, "change_in_the_work_function_eV": -0.2, "atoms_around_the_adatom_A": "Cu 0.00 0.00 0.00; Fe 0.88 0.83 -2.09; Fe -0.85 -1.61 -1.61; Fe -1.61 0.75 -1.98; Fe 1.63 -1.50 -1.55; Fe 0.00 -0.74 -3.81; Fe 0.01 3.10 -2.41; Fe -3.30 -1.55 -1.57; Fe 3.32 0.79 -2.02; Fe 0.11 -3.84 -1.20"}, "saddle on the terrace": {"energy_over_the_terrace_site_eV": 0.202, "nearest_neighbours_A": "1 Fe at 2.38, 1 Fe at 2.39", "distance_beyond_the_edge's_row_A": -3.51, "height_over_the_edge's_row_A": 1.99, "most_displaced_atom_of_the_slab": "Fe, by 0.09 Å", "adatom's_Bader_charge_e": -0.12, "adatom's_Hirshfeld_moment_muB_along_the_top_layer's": 0.14, "change_in_the_work_function_eV": -0.21, "adatom's_rough_share_of_the_motion_along_the_path": 0.97, "atoms_around_the_adatom_A": "Cu 0.00 0.00 0.00; Fe -0.42 0.79 -2.20; Fe 0.45 -1.59 -1.73; Fe -2.00 -1.51 -1.60; Fe 2.03 0.77 -2.04; Fe -2.89 0.78 -2.09; Fe 2.92 -1.54 -1.65; Fe 1.24 3.08 -2.50; Fe 1.24 -0.73 -3.90; Fe -1.25 -0.74 -3.91; Fe -1.25 3.09 -2.51; Fe -1.11 -3.81 -1.30"}, "site at the brink": {"energy_over_the_terrace_site_eV": 0.128, "nearest_neighbours_A": "1 Fe at 2.41, 1 Fe at 2.45, 1 Fe at 2.64, 1 Fe at 2.75", "distance_beyond_the_edge's_row_A": -1.2, "height_over_the_edge's_row_A": 1.91, "most_displaced_atom_of_the_slab": "Fe, by 0.12 Å", "adatom's_Bader_charge_e": -0.16, "adatom's_Hirshfeld_moment_muB_along_the_top_layer's": 0.17, "change_in_the_work_function_eV": -0.15, "atoms_around_the_adatom_A": "Cu 0.00 0.00 0.00; Fe 0.87 0.81 -2.09; Fe -0.76 -1.64 -1.66; Fe -1.61 0.72 -1.97; Fe 1.71 -1.44 -1.60; Fe -0.01 -0.76 -3.82; Fe -3.21 -1.54 -1.63; Fe -0.01 3.07 -2.45; Fe 3.32 0.76 -2.01"}, "saddle of the descent by a hop": {"energy_over_the_terrace_site_eV": 0.759, "nearest_neighbours_A": "1 Fe at 2.41, 1 Fe at 2.42", "distance_beyond_the_edge's_row_A": 1.11, "height_over_the_edge's_row_A": 1.74, "most_displaced_atom_of_the_slab": "Fe, by 0.02 Å", "adatom's_Bader_charge_e": -0.14, "adatom's_Hirshfeld_moment_muB_along_the_top_layer's": 0.14, "change_in_the_work_function_eV": -0.1, "adatom's_rough_share_of_the_motion_along_the_path": 0.98, "atoms_around_the_adatom_A": "Cu 0.00 0.00 0.00; Fe 1.22 0.78 -1.92; Fe -1.25 0.77 -1.92; Fe 0.23 -0.77 -3.58; Fe 0.31 3.06 -2.28; Fe 3.69 0.75 -1.91; Fe -3.72 0.76 -1.90"}, "saddle of the descent by exchange": {"energy_over_the_terrace_site_eV": 0.513, "nearest_neighbours_A": "1 Fe at 2.43, 1 Fe at 2.47, 1 Fe at 2.52, 1 Fe at 2.69", "distance_beyond_the_edge's_row_A": -0.79, "height_over_the_edge's_row_A": 1.51, "most_displaced_atom_of_the_slab": "Fe, by 1.10 Å, with its neighbours 1 Fe at 2.31, 1 Fe at 2.40, 1 Cu at 2.43, 1 Fe at 2.56, 1 Fe at 2.63 Å", "adatom's_Bader_charge_e": -0.22, "adatom's_Hirshfeld_moment_muB_along_the_top_layer's": 0.17, "change_in_the_work_function_eV": -0.04, "adatom's_rough_share_of_the_motion_along_the_path": 0.27, "atoms_around_the_adatom_A": "Cu 0.00 0.00 0.00; Fe -0.15 -2.13 -1.16; Fe -1.21 1.25 -1.76; Fe 1.30 1.31 -1.72; Fe 2.13 -0.99 -1.31; Fe -2.52 -1.01 -1.31; Fe 0.39 -0.32 -3.41; Fe -2.07 -0.27 -3.54; Fe 0.41 3.55 -2.14; Fe 1.24 -2.60 -3.06"}, "site at the step's foot": {"energy_over_the_terrace_site_eV": -0.297, "nearest_neighbours_A": "1 Fe at 2.41, 1 Fe at 2.51, 1 Fe at 2.55, 1 Fe at 2.67, 1 Fe at 2.80, 1 Fe at 2.84", "distance_beyond_the_edge's_row_A": 2.34, "height_over_the_edge's_row_A": -0.01, "most_displaced_atom_of_the_slab": "Fe, by 0.09 Å", "adatom's_Bader_charge_e": -0.17, "adatom's_Hirshfeld_moment_muB_along_the_top_layer's": 0.18, "change_in_the_work_function_eV": -0.03, "atoms_around_the_adatom_A": "Cu 0.00 0.00 0.00; Fe 0.68 0.79 -2.17; Fe -0.98 -1.57 -1.69; Fe -0.84 2.37 -0.39; Fe 1.50 -1.49 -1.63; Fe 1.60 2.26 -0.43; Fe -1.81 0.75 -2.05; Fe 3.14 0.77 -2.11; Fe -0.14 -0.74 -3.91; Fe -0.13 -3.82 -1.23; Fe -0.12 3.09 -2.60; Fe -3.33 2.31 -0.42; Fe -3.44 -1.51 -1.64"}, "saddle along the step's foot": {"energy_over_the_terrace_site_eV": -0.088, "nearest_neighbours_A": "1 Fe at 2.42, 1 Fe at 2.44, 1 Fe at 2.48, 1 Fe at 2.91", "distance_beyond_the_edge's_row_A": 2.36, "height_over_the_edge's_row_A": 0.08, "most_displaced_atom_of_the_slab": "Fe, by 0.12 Å", "adatom's_Bader_charge_e": -0.13, "adatom's_Hirshfeld_moment_muB_along_the_top_layer's": 0.17, "change_in_the_work_function_eV": -0.05, "adatom's_rough_share_of_the_motion_along_the_path": 0.96, "atoms_around_the_adatom_A": "Cu 0.00 0.00 0.00; Fe 0.23 -1.56 -1.84; Fe -0.67 0.78 -2.22; Fe 0.35 2.40 -0.52; Fe 1.81 0.77 -2.15; Fe -2.11 2.26 -0.50; Fe -2.23 -1.48 -1.70; Fe 2.69 -1.51 -1.71; Fe 2.82 2.31 -0.49; Fe -3.15 0.78 -2.21; Fe 1.06 -3.80 -1.34"}}, "clean_surface": {"work_function_eV": {"RPBE": 4.31, "r²SCAN+rVV10": 4.61}, "largest_Hirshfeld_moment_of_an_atom_muB": {"RPBE": 3.01, "r²SCAN+rVV10": 3.13}}, "free_atom": {"moment_muB": {"RPBE": 1.0, "r²SCAN+rVV10": 1.0}}, "run_times": ["r²SCAN+rVV10 relaxation of a bulk metal in the DFT code (1 atoms): 10 s on 8 vCPUs (AMD EPYC).", "r²SCAN+rVV10 relaxation of a clean slab (80 atoms): 50 s on one H100.", "RPBE relaxation of a bulk metal in the DFT code (1 atoms): 7 s on 8 vCPUs (AMD EPYC).", "RPBE relaxation of a clean slab, 2 runs (80 atoms): 13 to 34 s each on one H100.", "search for sites and paths on the learned potential PET-OMat-S v1.0.0 (81 atoms): 234 s on 8 vCPUs (AMD EPYC).", "RPBE single points that steer the search in the DFT code, 8 runs (81 atoms): 12 to 25 s each on one H100.", "search for sites and paths on the learned potential PET-OMat-S v1.0.0, corrected to the DFT points so far, 3 runs (81 atoms): 175 to 323 s each on 8 vCPUs (AMD EPYC, Intel Xeon).", "RPBE points that settle a minimum, and its search for lower states, in the DFT code, 3 runs (81 atoms): 27 to 38 s each on one H100.", "RPBE points that settle a saddle, and its search for lower states, in the DFT code, 4 runs (81 atoms): 33 to 41 s each on one H100.", "RPBE single point of a clean slab, with the search for lower states, in the DFT code (80 atoms): 22 s on one H100.", "RPBE states of a free atom in the DFT code (1 atoms): 11 s on 8 vCPUs (AMD EPYC).", "RPBE single points for the adatom's vibrations in the DFT code, 6 runs (81 atoms): 29 to 45 s each on one H100.", "r²SCAN+rVV10 single point of a clean slab, with the search for lower states, in the DFT code (80 atoms): 30 s on one H100.", "r²SCAN+rVV10 states of a free atom in the DFT code (1 atoms): 30 s on 8 vCPUs (AMD EPYC).", "r²SCAN+rVV10 points that settle a minimum, and its search for lower states, in the DFT code, 3 runs (81 atoms): 42 to 66 s each on one H100.", "r²SCAN+rVV10 points that settle a saddle, and its search for lower states, in the DFT code, 4 runs (81 atoms): 52 to 83 s each on one H100."]}